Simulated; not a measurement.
{"formula": "KNaN", "space_group": "C2/m", "property": "orbital make-up of the electronic states", "method": {"name": "r²SCAN+rVV10, with Löwdin's projections of the states", "program": "our DFT code", "known_error": "In our tests on 61 crystals, our DFT code and VASP agreed within 0.05 eV on a centre and 1 point on a share nine times in ten, but another choice of orbitals often changes a share by 10 to 60% of itself, and typically moves a centre by 0.1 eV, or by 0.3 for an early metal's d and 0.7 for a metal's p."}, "notes": ["Our DFT code projects the states on free atoms' orbitals, made orthogonal by Löwdin's method, and our own script averages over energy, so counts and shares are approximate.", "A shell's centre is the mean energy of the middle 80% of its filled states, over all its element's atoms, and its marks are the means around their 10% and 90% points. Its count includes its share of the bonds, so a formally empty shell has one too.", "What a shell has below the lowest energy that is counted, as in the 2s bands of N, O and F, is left out, so its count can be short.", "Energies are from the Fermi level, and states are counted down to −12 eV, or −17 for K 3p. A shell may have gaps between its marks, so its centre is a mean and needn't be a level. Weight in a distant band can pull a mark far out, and the centre too.", "Densities of states are of both spins, and are converged to about 5%, except beside narrow peaks and in dips. Those at the Fermi level are averaged over about 0.1 eV, so beside a steep edge they take in its tail.", "The empty d shell of K isn't projected on, though those of Ca, Sr and Ba are. So the other atoms' figures take in part of that weight, and can read up to about a fifth higher than they would beside one of those three.", "The remaining notes are on the crystal's structure and ground state.", "r²SCAN+rVV10 can give a metal moments that are too large, or that the real one lacks, and can choose the wrong order."], "caution": "Some of these results are doubtful; see the notes after them.", "values": {"filled_shells": {"K 3p": {"electrons_per_atom": 6.0, "centre_eV": -15.85, "lower_mark_eV": -16.1, "upper_mark_eV": -15.7}, "N 2p": {"electrons_per_atom": 3.6, "centre_eV": -6.38, "lower_mark_eV": -9.1, "upper_mark_eV": -0.6}}, "states_at_the_fermi_level_per_eV_per_atom": 0.34, "mean_states_per_eV_per_atom_in_ranges_from_the_fermi_level": {"−1.5 to 0 eV": 0.35, "−0.3 to 0 eV": 0.45, "0 to 0.3 eV": 0.35, "0 to 1.5 eV": 0.49}, "shares_at_the_fermi_level_percent": {"N 2p": 36, "the rest": 64}, "states_at_the_fermi_level_per_eV_per_atom_of_its_element": {"N 2p": 0.37}}, "structure": {"cell": {"a": 25.909, "b": 3.514, "c": 3.878, "beta": 95.44}, "sites": [["K", "4i", 0.0639, 0, 0.1379], ["Na", "4i", 0.3019, 0, 0.2829], ["N", "4i", 0.4836, 0, 0.3792]], "relaxed_in": "r²SCAN+rVV10", "starting_structure": "a calculated one from the Alexandria database"}, "ground_state": {"method": "r²SCAN+rVV10", "program": "our DFT code", "energy_above_hull_meV_per_atom": 33, "magnetic_order": "antiferromagnetic"}, "notes_on_the_results": {"notes": ["Within 1.5 eV of the Fermi level the density of states, per eV and atom and averaged over about 0.1 eV, is highest (0.61) at +0.65 eV. Within 1.5 eV of the Fermi level it is lowest (0.17) at −1.45 eV.", "The rest of the states lies in shells that aren't named, such as most elements' outer s, or in no orbital, as between the atoms. At the Fermi level it is so large that the named shells are a poor description. Most metals' empty p shells aren't projected on, so their neighbours' counts and shares take in part of that weight."]}, "run_times": {"this_property": ["Our DFT code, r²SCAN+rVV10 single point with density of states (12 atoms, 500 k-points, 3,249-point k-mesh for the density of states, spin-polarised): 4.7 min on 16 vCPUs (Intel Xeon)."]}}